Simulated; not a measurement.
{"formula": "RbBr", "space_group": "Fm-3m", "property": "the bulk modulus, at the volume where the RPA's energy is least", "method": {"name": "the RPA on the bulk modulus, starting from the crystal as relaxed in r²SCAN+rVV10", "program": "VASP 6.6.1; our DFT code", "by_quantity": ["bulk modulus: RPA"], "in_general": "Exact exchange plus correlation in the random-phase approximation (RPA), on r²SCAN's orbitals, at five volumes, without vibrations. The ground state's own method gives the curve's shape. Against measurements listed by Goldzak et al. (2022) and Levämäki et al. (2014), it missed on average by 2% for seven simple insulators, 4% for ten nonmagnetic transition metals and 7% for five soft metals. r²SCAN missed by 3, 8 and 6%. VASP gives the exchange and correlation energies, or our DFT code for a soft metal, and in a check the other repeats them. Our own scripts choose the cells, combine and extrapolate the runs, and fit the curve.", "caveats": ["The error is judged from the energies' scatter and their changes with the settings, and from the error of the volume, on which a modulus depends steeply. It leaves out the RPA's own error."]}, "notes": ["VASP calculated the energy by the RPA, with exact exchange, on r²SCAN's orbitals, at 32.85, 36.30, 40.12, 44.34 and 49.00 Å³ per atom.", "The error is judged from the energies' scatter and their changes with the settings, and from the error of the volume, on which a modulus depends steeply. It leaves out the RPA's own error. The calculations went as far as 64 k-points."], "structure": {"cell": {"a": 6.847}, "sites": [["Rb", "4a", 0, 0, 0], ["Br", "4b", 0.5, 0.5, 0.5]], "relaxed_in": "r²SCAN+rVV10", "starting_structure": "a measured one from the Crystallography Open Database"}, "values": {"bulk_modulus_by_the_RPA_in_GPa": 15}, "notes_on_the_results": {"notes": ["Bulk modulus by the RPA: 15 ± 2 GPa, at zero pressure and without vibrations. That is at 39.82 Å³ per atom, where its energy is least.", "From the same cells r²SCAN+rVV10 gives 16 GPa, at its own 40.12 Å³ per atom. The two methods' own moduli differ by no more than the error, so this doesn't settle which is the larger.", "At those volumes the RPA's energy lies 88, 21, 0, 23 and 69 meV per atom above the lowest of them, and r²SCAN+rVV10's figures are 97, 22, 0, 18 and 64.", "r²SCAN+rVV10's curve is scaled and tilted to fit the RPA's energies, which scatter about it by 2.0 meV per atom. The symmetry is kept, so nothing here tests whether the crystal is stable."], "on_the_method": {"uncertainty_of_the_calculation": {"bulk modulus": "1.2 GPa"}}}, "run_times": {"this_calculation": ["Our DFT code, r²SCAN+rVV10 relaxation in a fixed cell, 5 runs (2 atoms, 8×8×8 k-mesh, 1 step): 4 to 6 s each on 4 vCPUs (Intel Xeon), summing to 22 s."]}}